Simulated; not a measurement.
{"formula": "Pb2(SO4)F2", "space_group": "C2/c", "property": "point defect", "of": {"defect": "Bi on Pb's site"}, "method": {"name": "r²SCAN supercell at one k-point, searched from several starting structures in PBEsol, corrected for its size, and set against HSE06's band edges", "program": "VASP 6.6.1, with our DFT code for the band edges and the permittivity, and pydefect 0.10.1 for the correction"}, "notes": ["Charges from +1 to −3 were calculated, in a supercell of 54 atoms whose images lie 9.6 Å apart. There, at one mean-value k-point, away from Γ, VASP relaxed 20 defect structures with PBEsol, and then, with r²SCAN, the best at each charge that the defect held. A relaxation stops, often at its first step in the second functional, once it is predicted to gain under 4 meV more in the first or 8 meV in the second, and that gain is counted. One that runs out of steps may have up to 50 meV left. The size correction (after Kumagai and Oba) uses a static permittivity of 20 to 40 by axis.", "The band edges are HSE06's, by our DFT code, 5.1 eV apart. Aligned by the mean electrostatic potential, HSE06's valence-band top lies 0.54 eV below r²SCAN's, and its conduction-band bottom 0.25 eV above r²SCAN's, whose gap is 4.26 eV with the supercell's settings. These values leave out spin–orbit coupling, which narrows the ground state's gap by 0.52 eV. Unless it is said below, a deep level stays put while those edges move, so its depth changes by that edge's shift.", "Only the nearest neighbours are listed, so longer bonds may be left out.", "The remaining notes are on the crystal's structure and ground state.", "The gap in r²SCAN is typically 20 to 30% too narrow, by our tests.", "With spin–orbit coupling a gap in r²SCAN is usually too narrow, so it needn't be nearer the real one than the gap without."], "caution": "Some of these results are doubtful; see the notes after them.", "structure": {"cell": {"a": 14.317, "b": 4.434, "c": 8.643, "beta": 107.91}, "sites": [["Pb", "8f", 0.155, -0.0118, 0.0765], ["S", "4e", 0, 0.5463, 0.25], ["O", "8f", -0.0054, 0.2562, 0.6077], ["O", "8f", 0.0899, 0.3609, 0.2874], ["F", "8f", 0.2471, 0.4677, 0.1209]], "relaxed_in": "r²SCAN", "starting_structure": "a measured one from the Crystallography Open Database"}, "values": {"stable_charges": null, "transition_levels": null, "formation_energy_with_fermi_level_at_valence_band_top_eV": null, "formation_energy_with_fermi_level_in_mid_gap_eV": null}, "ground_state": {"method": "r²SCAN", "program": "our DFT code", "energy_above_hull_meV_per_atom": 0, "magnetic_order": "none"}, "notes_on_the_results": {"notes": ["The defect's levels aren't settled, since at a charge of −3 the whole cell rearranged. Started from the same rearrangement, the perfect supercell gains nothing that matters in PBEsol, so the rearrangement is the defect's own, and reaches too far for this cell.", "The study goes on without counting those runs of the defect, so none of the numbers below is settled. As the Fermi level rises through the gap, the defect's charge goes from +1 to −2, then −3. (+1/−2) lies 3.73 eV above the valence-band top and 1.32 eV below the conduction-band bottom. It takes more than one electron at once, but there the charge 0 lies 0.07 eV higher and −1 lies 0.01 eV higher, so near that a negative U isn't shown. (−2/−3) lies 3.82 eV above the valence-band top and 1.23 eV below the conduction-band bottom. A missing state could only deepen the donor level.", "At a charge of +1, it has 4 F at 2.30 to 2.36 Å and 4 O at 2.41 to 2.72 Å, where Pb had 4 F at 2.47 to 2.63 Å and 4 O at 2.54 to 2.84 Å. At a charge of −2, with one unpaired electron and 76% of the atoms' spin on one Bi, it has 2 O at 2.38 to 3.00 Å and 1 F at 2.53 Å, where Pb had 4 F at 2.47 to 2.63 Å and 4 O at 2.54 to 2.84 Å (of which 2 O are now 3.12 to 3.44 Å away and 3 F are now 3.08 to 3.33 Å away), and lies 0.6 Å off the site, and one F atom has moved 1.3 Å away from the defect's site. At a charge of −3, it has 1 O at 2.36 Å, where Pb had 4 F at 2.47 to 2.63 Å and 4 O at 2.54 to 2.84 Å (of which 3 O are now 3.21 to 3.45 Å away and 4 F are now 3.01 to 3.43 Å away), and lies 0.9 Å off the site, and 2 F atoms have moved 1.0 to 1.2 Å away from the defect's site.", "Formation energy, not settled: 0.52 eV with the Fermi level in mid-gap (−2.01 eV at the valence-band top and −2.16 eV at the conduction-band bottom), under the conditions of growth that favour the defect most, with chemical potentials, counted from the elements at 0 K, of −0.48 eV for Bi and −0.99 eV for Pb, in equilibrium with solid PbSO₄, solid Bi₂S₃ from the Materials Project, solid Bi₇O₅F₁₁ from the Materials Project and solid Pb₄Bi₃F₁₇ (structure by analogy). Where the energy is below zero, the defect would form until it had moved the Fermi level.", "At a charge of −2 the defect can capture a hole from the valence-band top, which frees 3.72 eV. Its luminescence isn't settled, since its levels aren't, so these numbers are only for information. The atoms then move, by 23.4 amu^½ Å in mass-weighted distance, and give 1.66 eV to phonons, so the emission peaks at 2.05 eV. Of that relaxation, 0.49 eV is the correction for the cell's size, mostly for the ions' polarisation beyond it. The motion and its forces are only those within the cell. By the forces that set off that motion, the phonons' mean energy is 33 meV, and so the Huang–Rhys factor is 51. That makes the band 0.55 eV wide at half its height in the cold, and 0.73 eV at 300 K. The two states' parabolas cross 0.63 eV up, which is the classical barrier to capture without light. Any error in HSE06's gap passes into these energies. This capture is at the level (−1/−2), 3.72 eV above the valence-band top and 1.34 eV below the conduction-band bottom. That isn't among the levels above, since the state at a charge of −1 misses being stable by 0.01 eV where it comes nearest. In that state, it has 2 F at 2.34 Å and 2 O at 2.39 to 2.47 Å, where Pb had 4 F at 2.47 to 2.63 Å and 4 O at 2.54 to 2.84 Å (of which 2 O are now 3.18 to 3.75 Å away and 2 F are now 3.10 to 3.53 Å away), and lies 0.9 Å off the site, and one F atom has moved 0.8 Å off its site.", "At a charge of −1 and −3 at least one starting structure didn't settle, or rearranged the whole cell, and is left out. Spin–orbit coupling is left out, and could move a level in the 6p shell of Bi by half an eV or more, though hardly one in its 6s shell.", "These further numbers aren't settled. Another state at a charge of −3 isn't counted, since the whole cell rearranged. If it is counted, then by r²SCAN's own states, at +1, 0, −1, −2 and −3, (+1/−3) lies 1.33 eV below the conduction-band bottom."], "on_the_method": {"known_error": "Twenty donors' levels were 0.15 eV from measured ones on average, but the seven deeper than 0.1 eV were 0.4 off and the worst 1.4; formation energies were 0.5 eV off for Schottky and Frenkel pairs, nearly all in halides, and a like calculation of neutral oxygen vacancies was 0.8 eV off."}}, "run_times": {"this_property": ["Our DFT code, r²SCAN single point (18 atoms, 36 k-points): 10 s on 4 vCPUs (AMD EPYC).", "Our DFT code, r²SCAN single point (18 atoms, 144 k-points): 8 s on 16 vCPUs (AMD EPYC).", "Our DFT code, HSE06 single point with band energies (18 atoms, 30 k-points, bands at 3 k-points): 94 s on 16 vCPUs (AMD EPYC).", "Our DFT code, r²SCAN single point with band energies (18 atoms, 80 k-points, bands at 4 k-points): 16 s on 4 vCPUs (AMD EPYC).", "Our DFT code, r²SCAN DFPT Γ-point phonons, permittivity and Born charges with their ground state (18 atoms, 36 k-points, further k-points of its own for the field's response): 27 s on 16 vCPUs (AMD EPYC).", "pydefect, finite-size charge corrections, 24 runs: 2 s each on 4 vCPUs, summing to 48 s.", "Its runs, timed or not, include those on the perfect crystal, and any on an element, but not those behind its hull of competing phases."]}}